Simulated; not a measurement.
{"formula": "CaAlSiN3", "space_group": "Cc", "property": "an insulator's quasiparticle gap, as photoemission measures it", "method": {"name": "a repeat of G₀W₀, starting from the crystal as relaxed in r²SCAN", "program": "VASP 6.6.1", "settings": {"start": "r²SCAN"}, "as_run": ["G₀W₀ was repeated only on a coarser k-mesh and with the smaller bases, with no estimate of the repeat's own error. The corrections for finer meshes and for the largest basis are our DFT code's in both results, and are unchecked."], "by_quantity": ["band gap, least direct gap: G₀W₀ from r²SCAN"], "the_first_calculation_in_general": "One step of many-body perturbation theory corrects a starting functional's band edges for screened exchange and correlation. Excitons, phonons and spin–orbit coupling, which usually lower absorption edges, are left out. Started from r²SCAN it averaged 0.1 eV above 24 simple solids' measured gaps, and started from HSE06 0.3, scattering by 0.2. From r²SCAN, shallow filled d levels left gaps too narrow, by 1.4 eV in CuCl and 0.5 in ZnO, probably partly because our basis is incomplete. Our DFT code calculates the quasiparticle levels. Our own scripts extrapolate them in plane waves and k-points, interpolate the corrections onto the crystal's denser bands, and for heavy atoms may estimate spin–orbit coupling from its effect in r²SCAN.", "caveats": ["Those differ slightly, which adds to the error of any difference between the runs, and can by itself fail a check.", "Al and Si are usually mixed on one site. Here they are ordered, in Cc."]}, "caution": "Some of these results are doubtful; see the notes after them.", "structure": {"cell": {"a": 9.85, "b": 5.648, "c": 5.041, "beta": 90.12}, "sites": [["Ca", "4a", 0, 0.1874, 0], ["Al", "4a", 0.1765, 0.3407, 0.4675], ["Si", "4a", 0.3278, 0.1569, 0.9725], ["N", "4a", -0.0051, 0.2535, 0.5072], ["N", "4a", 0.2164, 0.3604, 0.1046], ["N", "4a", 0.2921, 0.1157, 0.6307]], "relaxed_in": "r²SCAN", "starting_structure": "a guess, made by putting its elements into the structure of NaSi2N3 from the Materials Project"}, "values": {"band_gap_by_G₀W₀_from_r²SCAN_in_eV": 5.77, "least_direct_gap_by_G₀W₀_from_r²SCAN_in_eV": 5.81, "excess_of_the_least_direct_gap_over_the_band_gap_by_G₀W₀_from_r²SCAN_in_eV": 0.04}, "notes_on_the_results": {"notes": ["VASP repeated G₀W₀ from r²SCAN on the ground state's structure, with its own PAW files, on 6 k-points. A band edge lies off that mesh, so the two codes are taken to differ there as they do on it. VASP also repeated the runs that extrapolate the basis, up to a cutoff of 165 eV in the screening, on a coarse mesh. The corrections for finer meshes and higher cutoffs are our DFT code's.", "Band gap by G₀W₀: 5.77 eV with VASP's runs in place of those of our DFT code, against 5.63 from our DFT code alone. The least direct gap is 5.81 eV, against 5.66.", "G₀W₀ was repeated only on a coarser k-mesh and with the smaller bases, with no estimate of the repeat's own error. The corrections for finer meshes and for the largest basis are our DFT code's in both results, and are unchecked."]}, "run_times": {"this_calculation": ["VASP, G₀W₀@r²SCAN quasiparticle energies with their ground state, 3 runs (12 atoms, 6 k-points): from 1.9 min (352 bands, 100 eV screening cutoff) to 2.7 min (704 bands, 165 eV screening cutoff) on 16 vCPUs (AMD EPYC), summing to 6.4 min."]}}